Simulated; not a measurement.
{"formula": "CuIn2Se2S2", "space_group": "C2", "property": "magnetic moments under pressure", "method": {"name": "r²SCAN+rVV10, from cells of slightly less and more volume with the shape and atoms relaxed, at 0 K", "program": "dft", "known_error": "In our tests of r²SCAN on three strongly magnetic metals, the net moment's fall with pressure was within 12% of the measured one in two of them, but three times too small in YFe₂, and in 29 crystals whose d ln m/d ln V was 1 or more, another meta-GGA found no magnetic order in half, and typically differed by a factor of two in the rest."}, "caution": "The crystal's structure or ground state is in some doubt; see the notes after the results.", "structure": {"cell": {"a": 7.711, "b": 11.378, "c": 5.432, "beta": 134.5}, "sites": [["Cu", "2a", 0, 0, 0], ["In", "2a", 0, 0.5044, 0], ["In", "2b", 0, 0.7638, 0.5], ["Se", "4c", 0.201, 0.1389, 0.4629], ["S", "4c", 0.2452, 0.3812, 0.9608]], "relaxed_in": "r²SCAN+rVV10", "starting_structure": "a calculated one from the Open Quantum Materials Database"}, "values": {"log_moment_slope_with_log_volume": 5.4, "hydrostatic_bulk_modulus_GPa": 38.6}, "ground_state": {"method": "r²SCAN+rVV10", "program": "dft", "energy_above_hull_meV_per_atom": 88, "magnetic_order": "ferromagnetic", "kind_of_order_is_decided_in_this_method": false}, "notes_on_the_results": {"notes": ["With 2% less and more volume (steps of 0.02 in ln V), and the shape and atoms relaxed, in the same magnetic order, the pressure changes by +0.82 and −0.72 GPa, which is a bulk modulus of 38.6 GPa. Each 1% of volume changes a by 0.27%, b by 0.35% and c by 0.48%, and the angles too.", "The integral of the spin density's size, which is 0.08 μB per atom, changes by −8.58% when squeezed and by +13.03% when stretched, so d ln m/d ln V is 5.40. The net moment changes by −0.047 and +0.071 μB per formula unit.", "The remaining notes are on the crystal's structure and ground state.", "The magnetic order is undecided, since the lowest states are too close to rank with confidence. DFT often gives a metal weak moments that the real one lacks, so this one's may not be real."]}, "run_times": {"this_property": ["r²SCAN+rVV10 relaxation in a fixed cell, 9 runs (7 atoms, 540 k-points, spin-polarised): from 33 s (1 step) to 77 s (5 steps) on 16 vCPUs (AMD EPYC), summing to 8.2 min."]}}